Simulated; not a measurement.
{"formula": "MgAl2O4", "space_group": "Fd-3m", "property": "sound speeds, the Debye temperature, and rough estimates of the thermal conductivity", "method": {"name": "Christoffel's equation for sound, starting from the crystal as relaxed in r²SCAN", "program": "VASP 6.6.1", "run_in": "r²SCAN", "by_quantity": ["Debye temperature, longitudinal speed of sound, transverse speed of sound: r²SCAN, from the elastic constants"], "in_general": "The elastic constants, from strained cells in the ground state's own method, give the speeds and the Debye temperature. Cahill's model gives the conductivity of a glass, and Slack's formula a rough one for the crystal, with no scattering calculated and the anharmonicity guessed from Poisson's ratio. In our test on 51 measured crystals, with r²SCAN's elastic constants, Slack's was typically off by a factor of 2.6, either way. The ground state's own program gives the stresses. Our own scripts fit the elastic constants to them, and apply the published formulas."}, "values": {"longitudinal_sound_speed_of_a_polycrystal_in_km/s": 9.84, "shear_sound_speed_of_a_polycrystal_in_km/s": 5.48, "Debye_mean_of_the_sound_speeds_in_km/s": 6.01, "highest_sound_speed_in_any_direction_in_km/s": 10.7, "lowest_sound_speed_in_any_direction_in_km/s": 4.18, "acoustic_impedance_of_a_polycrystal_in_MRayl": 35.3, "Debye_temperature_from_the_elastic_constants_in_K": 848, "least_lattice_thermal_conductivity_at_300_K_by_Cahill's_model_in_W/(m_K)": 1.66, "lattice_thermal_conductivity_at_300_K_by_Slack's_formula_in_W/(m_K)": 17.9}, "structure": {"origin_choice": 2, "cell": {"a": 8.077}, "sites": [["Mg", "8a", 0.125, 0.125, 0.125], ["Al", "16d", 0.5, 0.5, 0.5], ["O", "32e", 0.2636, 0.2636, 0.2636]], "relaxed_in": "r²SCAN", "starting_structure": "a measured one from the Crystallography Open Database"}, "notes_on_the_results": {"notes": ["Sound, from the elastic constants by VASP's r²SCAN: in a polycrystal 9.84 km/s lengthwise and 5.48 in shear, from a bulk modulus of 204 GPa, a shear modulus of 108 GPa and a density of 3.59 g/cm³. Its acoustic impedance is 35.3 MRayl.", "The three waves' speeds in km/s are 8.95, 6.58 and 6.58 along a. Over all directions they range from 4.18 to 10.70.", "Debye temperature: 848 K, from a mean speed of 6.01 km/s, which is over the single crystal's directions and weights the slowest waves most.", "Cahill's model gives 1.66 W/(m K) at 300 K for the conductivity that its lattice would have as a glass, which is roughly the least that it could have.", "Slack's formula gives 18 W/(m K) at 300 K, for 14 atoms in the primitive cell and a Grüneisen parameter of 1.63, which is only guessed from Poisson's ratio, 0.28. No scattering of phonons was calculated."]}, "run_times": {"this_calculation": ["The learned potential PET-OMat, finite-difference Hessian to precondition DFT's relaxation, 3 runs (14 atoms): 8 to 9 s each on 4 vCPUs (AMD EPYC), summing to 25 s.", "VASP, r²SCAN relaxation in a fixed cell for the elastic constants, 2 runs (14 atoms, 5×5×5 k-mesh, 3 steps): 2.5 to 2.6 min each on 16 vCPUs (AMD EPYC).", "VASP, r²SCAN relaxation in a fixed cell for the elastic constants (14 atoms, 5×5×5 k-mesh, 1 step): 50 s on 4 vCPUs (AMD EPYC).", "Together these used 86 vCPU-minutes."]}}